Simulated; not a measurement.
{"formula": "Sr3LaV4O12", "space_group": "I4/m", "property": "orbital make-up of the electronic states", "method": {"name": "r²SCAN+U (U = 1 eV on V), with Löwdin's projections of the states", "program": "our DFT code", "known_error": "In our tests on eleven compounds of Cr to Ni, VASP's U, which acts on other orbitals than our DFT code's, gave the d states 1 to 9 points more of the valence edge, in one made the lowest empty state another band's, and moved the d states' centre up by up to 0.4 eV and the anion's p down by up to 0.6 in the five where those were compared, while another choice of orbitals often changes a share by 10 to 60% of itself."}, "notes": ["Our DFT code projects the states on free atoms' orbitals, made orthogonal by Löwdin's method, and our own script averages over energy, so counts and shares are approximate.", "A shell's centre is the mean energy of the middle 80% of its filled states, over all its element's atoms, and its marks are the means around their 10% and 90% points. Its count includes its share of the bonds, so a formally empty shell has one too.", "What a shell has below the lowest energy that is counted, as in the 2s bands of N, O and F, is left out, so its count can be short.", "Energies are from the Fermi level, and states are counted down to −12 eV. A shell may have gaps between its marks, so its centre is a mean and needn't be a level. Weight in a distant band can pull a mark far out, and the centre too.", "The U lowers the filled states of the shell that it acts on and raises the empty ones, so these figures depend on its size.", "Densities of states are of both spins, and are converged to about 5%, except beside narrow peaks and in dips. Those at the Fermi level are averaged over about 0.1 eV, so beside a steep edge they take in its tail.", "The rest of the states lies in shells that aren't named, such as most elements' outer s, or in no orbital, as between the atoms. Most metals' empty p shells aren't projected on, so their neighbours' counts and shares take in part of that weight.", "The empty d shell of Sr is projected on for the shares, and not for the counts.", "The d shells of Sr and La are wide enough to take in part of the neighbours' states, so their weight in the filled states and at the Fermi level can be too high.", "The f shell of La is empty in the free atom, so its count is mixed in from other states, and its weight in the filled states and at the Fermi level depends much on the projection.", "The remaining notes are on the crystal's structure and ground state.", "r²SCAN+U can choose the wrong magnetic order, or give one to a crystal that really has none.", "A U can give moments to a compound with one d electron that really has none, as it does the metal SrVO₃, and VO₂, whose ions really pair.", "With a U, an order of the d orbitals can distort a crystal far more than it really does."], "caution": "The crystal's structure or ground state is in some doubt; see the notes after the results.", "values": {"filled_shells": {"La 5d": {"electrons_per_atom": 1.1, "centre_eV": -4.96, "lower_mark_eV": -6.5, "upper_mark_eV": -2.8}, "La 4f": {"electrons_per_atom": 0.2, "centre_eV": -3.75, "lower_mark_eV": -5.8, "upper_mark_eV": -1.9}, "V 3d": {"electrons_per_atom": 3.0, "centre_eV": -4.18, "lower_mark_eV": -6.5, "upper_mark_eV": -0.8}, "O 2p": {"electrons_per_atom": 5.0, "centre_eV": -4.53, "lower_mark_eV": -6.4, "upper_mark_eV": -2.7}}, "states_at_the_fermi_level_per_eV_per_atom": 0.078, "mean_states_per_eV_per_atom_in_ranges_from_the_fermi_level": {"−1.5 to 0 eV": 0.17, "−0.3 to 0 eV": 0.058, "0 to 0.3 eV": 0.1, "0 to 1.5 eV": 0.27}, "shares_at_the_fermi_level_percent": {"V 3d": 75, "O 2p": 22, "Sr 4d": 1, "La 5d": 1, "the rest": 1}, "states_at_the_fermi_level_per_eV_per_atom_of_its_element": {"Sr 4d": 0.007, "La 5d": 0.008, "La 4f": 0.005, "V 3d": 0.29, "O 2p": 0.028}}, "structure": {"cell": {"a": 7.68, "c": 7.854}, "sites": [["Sr", "2a", 0, 0, 0], ["Sr", "4c", 0, 0.5, 0], ["La", "2b", 0, 0, 0.5], ["V", "8f", 0.25, 0.25, 0.25], ["O", "8h", 0.2624, 0.2644, 0], ["O", "16i", 0.0065, 0.2479, 0.243]], "relaxed_in": "r²SCAN+U (U = 1 eV on V)", "starting_structure": "a guess, made by putting other elements into another crystal's structure, and relaxing or resizing it with learned potentials"}, "ground_state": {"method": "r²SCAN+U", "program": "our DFT code", "energy_above_hull_meV_per_atom": 0, "magnetic_order": "antiferromagnetic"}, "notes_on_the_results": {"notes": ["Within 1.5 eV of the Fermi level the density of states, per eV and atom and averaged over about 0.1 eV, is highest (0.89) at +0.70 eV. It stays above half of that from +0.53 to +0.88 eV. Unaveraged, it is under 0.002, as in a gap or a very light band, from about −2.19 to −1.24 eV.", "The remaining notes are on the crystal's structure and ground state.", "The crystal's relaxation began in space group Im-3m with 20 atoms in the primitive cell, and didn't keep that symmetry.", "Against the structure on which the magnetic orders were first compared, the lowest one's relaxation strains the crystal by up to 1.5% and shifts atoms by up to 0.14 Å.", "The electrons with a U may settle in several states, and this is the lowest that a search found in this cell.", "The crystal comes out as a metal with its U, which suits insulators: a U favours moments, and an order of charges or orbitals that would open a gap can be missed."]}, "run_times": {"this_property": ["Our DFT code, r²SCAN+U single point with density of states, 2 runs (40 atoms, 5×5×5 k-mesh, 9×9×9 k-mesh for the density of states, spin-polarised): 4.2 to 4.5 min each on 16 vCPUs (AMD EPYC).", "Of these, the runs added for the analysis of the shells (methods run: r²SCAN+U) used 73 vCPU-minutes.", "Of these, the runs added for the analysis of the Fermi level (methods run: r²SCAN+U) used 66 vCPU-minutes.", "A calculation may also rest on runs that weren't added for it."]}}